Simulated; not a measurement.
{"formula": "Hf4AlN2", "space_group": "Cmcm", "property": "plasma frequency and Fermi velocity", "method": {"name": "r²SCAN", "program": "The DFT code and BoltzTraP2 26.3.1", "known_error": "In our tests on 28 metals, its plasma frequencies missed the measured ones by 13% in the median and were mostly too high, most of all in the magnets Fe and FeSn, at 1.7 and 2.6 times the measured."}, "notes": ["BoltzTraP2 interpolated the bands from 1188 irreducible k-points. The sums over the Fermi surface are at 300 K, without spin–orbit coupling. The plasma frequency is Drude's, unscreened. All electrons are taken to have one mean free path λ, which isn't calculated. Correlations that make electrons heavier are left out."], "structure": {"cell": {"a": 3.31, "b": 11.13, "c": 11.482}, "sites": [["Hf", "4a", 0, 0, 0], ["Hf", "4c", 0, 0.4163, 0.25], ["Hf", "8f", 0, 0.2633, 0.6057], ["Al", "4c", 0, 0.1072, 0.25], ["N", "8f", 0, 0.3667, 0.0607]], "relaxed_in": "r²SCAN", "starting_structure": "a calculated one from the Alexandria database"}, "values": {"plasma_frequency_eV": 3.36, "rms_fermi_velocity_1e5_m_per_s": 4.31, "resistivity_times_mean_free_path_1e-16_ohm_m2": 19.6, "lowest_plasma_frequency_eV": 2.3, "highest_plasma_frequency_eV": 4.64, "resistivity_times_mean_free_path_along_best_axis_1e-16_ohm_m2": 11.1, "resistivity_times_mean_free_path_along_worst_axis_1e-16_ohm_m2": 36.3}, "ground_state": {"method": "r²SCAN", "program": "dft", "energy_above_hull_meV_per_atom": 71, "magnetic_order": "none"}, "notes_on_the_results": {"notes": ["The plasma frequency is 4.64 eV along a, 2.68 along c and 2.30 along b, with a root mean square of 3.36. On their own k-mesh, these sums have 0.35 states per eV and atom at the Fermi level.", "The resistivity times λ is 11.1 × 10⁻¹⁶ Ω m² along a, 28.4 along c and 36.3 along b, with a harmonic mean of 19.6."]}, "run_times": {"this_property": ["r²SCAN single point with band energies, 7 runs (14 atoms, 240 k-points): from 13 s (bands at 90 k-points) to 52 s (bands at 1,188 k-points) on 16 vCPUs (AMD EPYC), summing to 3.7 min.", "BoltzTraP2, band interpolation and Boltzmann transport, 4 runs (14 atoms, 8 bands): from 4 s (90 irreducible k-points) to 9 s (1,188 irreducible k-points) on 4 vCPUs (AMD EPYC), summing to 22 s.", "Together these used 61 vCPU-minutes."]}}